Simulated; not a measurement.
{"formula": "LiFeHP2O7", "space_group": "P-1", "property": "magnetic ground state among collinear orders", "method": {"name": "r²SCAN+U (U = 2.5 eV on Fe)", "program": "dft", "known_error": "On oxides and halides with a U in our tests, it told rightly whether a magnet has a net moment or is an antiferromagnet in 158 of 184, missed measured ordered moments by 0.3 μB on average, and gave an order to 10 of 11 that really have none. Its competing phases and elements may have used any of our builds. Put on one zero, their energies agreed within 0.13 meV per atom in nine of ten, but about one magnetic run in fifty ended in another state."}, "notes": ["The moments are spins alone, and a site's is that within a sphere whose radius is about 0.4 of its atom's shortest bond.", "A label such as O1 counts that element's sites, in the structure's order.", "In our tests on oxides, the gap in r²SCAN with a U missed measured ones by 0.5 eV on average, and was about as often too wide as too narrow."], "caution": "Some of these results are doubtful; see the notes after them.", "structure": {"cell": {"a": 6.363, "b": 6.484, "c": 6.576, "alpha": 88.04, "beta": 69.92, "gamma": 81.69}, "sites": [["Li", "2i", 0.2181, 0.3921, 0.3519], ["Fe", "2i", 0.103, 0.1499, 0.7804], ["H", "2i", 0.3488, 0.6585, 0.9946], ["P", "2i", 0.2206, 0.6581, 0.7329], ["P", "2i", 0.3563, 0.893, 0.3225], ["O", "2i", 0.0492, 0.8315, 0.8642], ["O", "2i", 0.1171, 0.4843, 0.6714], ["O", "2i", 0.2251, 0.7755, 0.219], ["O", "2i", 0.2271, 0.0982, 0.4301], ["O", "2i", 0.3851, 0.7408, 0.5173], ["O", "2i", 0.3925, 0.5788, 0.8523], ["O", "2i", 0.4039, 0.1006, 0.8215]], "relaxed_in": "r²SCAN+U (U = 2.5 eV on Fe)", "starting_structure": "a calculated one from the Materials Project"}, "values": {"magnetic_order": "antiferromagnetic", "kind_of_order_is_decided_in_this_method": true, "net_moment_μB_per_formula_unit": 0.0, "site_moments_μB": {"Fe": [3.43, -3.43], "O1": [0.03, -0.03]}, "list_of_orders": [{"order": "the ground state's order (spins opposed in none of the Fe–Fe pairs at 3.40 Å, none at 4.86 Å, all at 5.22 Å and all at 5.27 Å)", "energy_meV_per_magnetic_atom": -2.7}, {"order": "spins opposed in none of the Fe–Fe pairs at 3.40 Å, none at 4.86 Å, none at 5.22 Å and all at 5.27 Å", "energy_meV_per_magnetic_atom": -2.4}, {"order": "spins opposed in none of the Fe–Fe pairs at 3.40 Å, all at 4.86 Å, all at 5.22 Å and all at 5.27 Å", "energy_meV_per_magnetic_atom": -1.6}, {"order": "spins opposed in none of the Fe–Fe pairs at 3.40 Å, all at 4.86 Å, all at 5.22 Å and none at 5.27 Å", "energy_meV_per_magnetic_atom": -1.4}, {"order": "spins opposed in all of the Fe–Fe pairs at 3.40 Å, none at 4.86 Å, all at 5.22 Å and all at 5.27 Å", "energy_meV_per_magnetic_atom": -1.3}, {"order": "parallel spins", "energy_meV_per_magnetic_atom": 0}]}, "ground_state": {"method": "r²SCAN+U", "program": "dft", "energy_above_hull_meV_per_atom": 16}, "notes_on_the_results": {"notes": ["By their coarse meshes of k-points, the list's energies can be several meV off.", "Spins are parallel out to 4.86 Å, and opposed in all of the Fe–Fe pairs at 5.22 Å and in all at 5.27 Å. The spins form alternating (1 −1 0) layers, 4.1 Å apart.", "This is the lowest state found from 17 collinear starts. The list's distances and energies, per Fe, are from rougher runs with fewer k-points, on the structure relaxed from parallel spins. With the full k-points, and relaxed only where that promised a gain, this state lies 2.7 meV per Fe below parallel spins. Relaxing this order promised next to no gain, so its structure is the one to which the parallel start relaxed. The list leaves out further states, from −1.4 up.", "The electrons with a U may settle in several states, and this is the lowest that a search found in this cell."]}}